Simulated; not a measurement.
{"fragment": "Ni(Me-amd)", "formula": "NiC4H9N2", "abbreviations": {"Me-amd": "N,N'-dimethylacetamidinate, C4H9N2"}, "face": "Ni₂Al₃(10-11)", "about": "Part of a network of reactions for the thermal atomic layer deposition of Ni2Al3 on itself. The slab was cut from the crystal at rev-vdW-DF2's lattice (a = 4.023, c = 4.895 Å), and is 8.5 Å thick, with its lowest 56% of atoms held and Al outermost. In rev-vdW-DF2 it had the lowest surface energy of 27 endings of 9 low-index faces that aren't polar, each in its smallest cell, at chemical potentials midway between those of the film's equilibria with its two neighbouring solids. In rev-vdW-DF2's tests of this slab with Cl, CO and an adatom, a finer k-mesh than the energies' moved an energy of adsorption by up to 0.01 eV (0.9%), a wider cell (where the site was the same) by 0.01 eV (0.9%), and more held layers by 0.04 eV (2.9%), where the percentages are of those energies' mean size.", "method": "Plane-wave PAW DFT. rev-vdW-DF2 made the structures and vibrations, from starts that learned potentials proposed, and r²SCAN+rVV10, optB88-vdW and RPBE are single points on those structures. optB88-vdW is close kin to rev-vdW-DF2, so their agreement shows little, and RPBE has no dispersion, so it binds large fragments too weakly. A star marks what is adsorbed. Each fragment is alone in its cell on a clean face, where a film that grows is crowded and rough. Energies are electronic, with no zero-point energy unless they say so. The slab is Al60Ni30, with its lowest 50 atoms held, in a cell of 1.21 nm² by 27.5 Å, with a dipole correction. Its k-mesh is 2×2 shifted for structures and 3×3 for energies, which are extrapolated from a Gaussian smearing of 0.2 eV. Each energy had a search for lower electronic states. rev-vdW-DF2's also tested for a magnet, and the other methods have spin only where it found one. Free molecules and solids were relaxed in rev-vdW-DF2 too, in cells and meshes of their own, and each method has one cutoff for them and the slab. Atoms count as bonded within 1.22 times the sum of their covalent radii plus 0.1 Å, and hollows of different stacking aren't told apart. Wavenumbers are with the slab held still, so by the reduced mass the stretch of a bond to one of its atoms is too low, by up to about half where that atom is much the lighter.", "search": "The learned potential PET-MAD relaxed 112 starts, which were made by docking it at random sites. It then tried 96 changes to the lowest. Another learned potential relaxed 144 more starts. DFT relaxed 5 of the proposed structures.", "known_errors": ["Against 9 binding energies of H, O and small molecules on Ru, Rh and Ir, derived from measurements, the mean absolute error was 0.33 eV (29% of the mean size) in rev-vdW-DF2, 0.49 (43%) in r²SCAN+rVV10, 0.33 (29%) in optB88-vdW and 0.29 (25%) in RPBE. In rev-vdW-DF2, all of them were too strong. RPBE's error is mostly that of NH₃ and two alkanes, which it binds too weakly or not at all. In rev-vdW-DF2, 7 differences between them of over 0.2 eV (0.61 on average) were 25% off, and 100% had the right sign. So rev-vdW-DF2 missed our pass mark (0.2 eV and 25%, with differences under 50% off and 85% right in sign). Trends between faces are barely tested. No measured case had a halogen, a precursor or a large ligand, or was on Mo or a compound.", "In all 26 whole reactions that were checked against tabulated enthalpies (of metal halides, carbonyls and RuO₄), all four methods put the way from the gaseous precursor to the film too far uphill, by a mean 1.6 to 1.9 eV a molecule (47% to 57% of the mean size). Their spread doesn't show this error, and how it's shared among the steps is unknown.", "A random 75 early fragments were searched again, about three times as hard and from another seed. In rev-vdW-DF2 that found a state over 0.1 eV lower (3% of a mean formation energy) in 6 of them, by at most 0.8 eV. The larger ones among them had had about 50 to 65 starts on PET-MAD, where later ones have 112."], "formation_energy_eV": {"reaction": "Ni(solid) + 4 CH4(g) + 2 NH3(g) → Ni(Me-amd)* + 6.5 H2(g)", "rev-vdW-DF2": 2.02, "r²SCAN+rVV10": 2.63, "optB88-vdW": 1.79, "RPBE": 3.79, "range": "2.00 eV, 78% of their mean size (0.84 eV without RPBE)", "signs": "agree"}, "in_rev-vdW-DF2": {"bonded": "Ni to 4 Al; N to 1 Al (×2)", "bonds_to_the_slab_Å": {"Ni1–Al(s)": [2.34, 2.34, 2.36, 2.42], "N6–Al(s)": [1.98], "N12–Al(s)": [2.0]}, "own_bonds_Å": {"Ni1–N6": 2.26, "C2–N6": 1.48, "N6–C7": 1.37, "C7–C8": 1.51, "C7–N12": 1.33, "N12–C13": 1.47}, "bader_charge_e": -2.58, "bader_charges_e": {"Ni1": -1.62, "C2": 0.3, "N6": -1.31, "C7": 0.98, "C8": 0.01, "N12": -1.34, "C13": 0.3}, "work_function_eV": {"clean": 3.87, "with_it": 3.02}, "largest_move_of_a_slab_atom_Å": 0.33, "poses_and_their_eV_above_it_on_the_structures_mesh": [["Ni to 4 Al; N to 1 Al (×2)", 0.0], ["Ni to 4 Al; N to 2 Al; C to 1 Al; N to 1 Al", 0.1], ["Ni to 4 Al; N to 2 Al", 0.27], ["Ni to 4 Al and 1 Ni; N to 2 Al; C to 1 Al; N to 1 Al", 0.42], ["Ni to 4 Al and 1 Ni; N to 1 Al (×2)", 0.56]], "structure_Å": "Ni1 0.00 0.00 1.43; C2 2.19 1.16 2.90; H3 2.75 1.88 3.52; H4 2.90 0.68 2.21; H5 1.80 0.36 3.55; N6 1.15 1.83 2.10; C7 0.44 2.80 2.76; C8 0.17 2.63 4.23; H9 0.43 1.63 4.58; H10 0.74 3.37 4.83; H11 -0.89 2.80 4.45; N12 0.01 3.88 2.12; C13 -0.82 4.82 2.89; H14 -0.29 5.19 3.78; H15 -1.77 4.36 3.22; H16 -1.06 5.68 2.26; Al(s) -1.61 0.90 -0.02; Al(s) 1.64 -1.05 0.00; Al(s) 1.11 1.63 0.13; Al(s) -0.94 -1.71 0.13; Al(s) 0.36 4.39 0.23"}, "run_times": ["a search for a fragment's poses with the learned potential PET-MAD (106 atoms): 1,088 s on 16 vCPUs (Intel Xeon).", "relaxations with a learned potential, and not DFT (106 atoms): 35 s on one shared H100.", "rev-vdW-DF2 relaxation of a slab, 6 runs (90 to 106 atoms): 31 to 601 s each on 16 vCPUs (AMD EPYC, Intel Xeon).", "rev-vdW-DF2 single point on a slab, with a search for lower electronic states, 3 runs (90 to 106 atoms): 22 to 710 s each on 16 vCPUs (AMD EPYC, Intel Xeon).", "r²SCAN+rVV10 single point on a slab, with a search for lower electronic states, 2 runs (90 to 106 atoms): 153 to 209 s each on 16 vCPUs (AMD EPYC, Intel Xeon).", "optB88-vdW single point on a slab, with a search for lower electronic states, 2 runs (90 to 106 atoms): 123 to 156 s each on 16 vCPUs (Intel Xeon).", "RPBE single point on a slab, with a search for lower electronic states, 2 runs (90 to 106 atoms): 36 to 205 s each on 16 vCPUs (AMD EPYC, Intel Xeon).", "rev-vdW-DF2 force constants of an adsorbate by finite differences in the DFT code, 3 runs (106 atoms): 598 to 972 s each on 16 vCPUs (AMD EPYC, Intel Xeon)."]}